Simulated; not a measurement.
{"formula": "Na6(PO4)2·H2O", "space_group": "C2/c", "property": "spin–orbit splittings at the band edges", "method": {"name": "r²SCAN with spin–orbit coupling", "program": "dft", "known_error": "In our tests on 11 semiconductors with no atom heavier than tellurium, r²SCAN's split-off energies were typically 5% under the measured ones (in Carrier and Wei, arXiv:cond-mat/0403409), while its gaps are usually too narrow, and its spin splittings have had only one test against measurement (Sakano et al., arXiv:1205.3005)."}, "notes": ["The bands, and so the gap, were made self-consistent with spin–orbit coupling, with no atom moved.", "The crystal has an inversion, which with time reversal keeps every level twofold, so no band's spins are split.", "The remaining notes are on the crystal's structure and ground state.", "The gap in r²SCAN is typically 20 to 30% too narrow, by our tests."], "structure": {"cell": {"a": 9.544, "b": 5.396, "c": 16.846, "beta": 102.96}, "sites": [["Na", "8f", -0.0011, 0.0948, 0.0983], ["Na", "8f", 0.1485, 0.3316, 0.7845], ["Na", "8f", 0.1837, 0.4731, 0.952], ["H", "8f", 0.0834, 0.1513, 0.2717], ["P", "8f", 0.1576, 0.3872, 0.6132], ["O", "4e", 0, 0.0425, 0.25], ["O", "8f", 0.0314, 0.4785, 0.6487], ["O", "8f", 0.1015, 0.2332, 0.5351], ["O", "8f", 0.2454, 0.3884, 0.0936], ["O", "8f", 0.2428, 0.2819, 0.3238]], "relaxed_in": "r²SCAN", "starting_structure": "a measured one from the Crystallography Open Database"}, "values": {"r²SCAN_gap_without_the_coupling_eV": 5.38, "r²SCAN_gap_with_the_coupling_eV": 5.38, "valence_top_at": "Γ", "conduction_bottom_at": "Γ", "valence_spin_splitting_meV": 0, "valence_spin_splitting_coefficient_α_eV_Å": 0, "conduction_spin_splitting_meV": 0, "conduction_spin_splitting_coefficient_α_eV_Å": 0}, "ground_state": {"method": "r²SCAN", "program": "dft", "energy_above_hull_meV_per_atom": 0, "magnetic_order": "none"}, "notes_on_the_results": {"notes": ["Without the coupling, neither edge is a threefold level that lies clear of the other bands, so no split-off energy is given."]}, "run_times": {"this_property": ["r²SCAN+SOC single point with band energies (38 atoms, 24 k-points, with a search for the band edges): 13 min on 16 vCPUs (Intel Xeon)."]}}